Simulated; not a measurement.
{"formula": "Cr2TaTe6", "space_group": "C2/m", "property": "electric field gradients and quadrupole couplings", "method": {"name": "r²SCAN+rVV10", "program": "dft", "known_error": "In our tests on 74 crystals, none a known magnet or with a U, 83 quadrupole couplings lay typically 10% from the measured ones, but small ones can be far off, and in four salts with nearly degenerate d orbitals Fe's Mössbauer splittings were mostly 1.6 to 3 times too large."}, "notes": ["The gradients are for atoms at rest. Vzz is the tensor's principal value of largest size. A coupling is the size of eQVzz/h, for the isotope's tabulated quadrupole moment Q (Stone, IAEA, INDC(NDS)-0833, 2021). A site's number counts its element's sites in the structure's order.", "Spin–orbit coupling is left out, which can move the gradients at and beside Ta and Te. In our tests it moved some heavy elements' by next to nothing, and Bi's in Bi₂Se₃ by over half.", "The gradients are those of the magnetic state, whose order, uneven filling of the orbitals or slight distortion can give a site a gradient or an asymmetry that the structure's symmetry forbids. Where it makes a site's atoms differ, the largest is given. An NQR line leaves out the hyperfine field of that order, which would split it.", "The remaining notes are on the crystal's structure and ground state.", "r²SCAN+rVV10 can give a metal moments that are too large, or that the real one lacks, and can choose the wrong order."], "caution": "Some of these results are doubtful; see the notes after them.", "values": {"sites": {"Cr": {"Vzz_1e21_V_per_m2": 1.32, "asymmetry": 0.94, "Vzz_axis": "at 36° to its shortest bond (to Te)", "isotope": "53Cr", "quadrupole_coupling_size_MHz": 4.8, "highest_NQR_line_MHz": 2.73}, "Ta": {"Vzz_1e21_V_per_m2": -17.0, "asymmetry": 0.45, "isotope": "181Ta", "quadrupole_coupling_size_MHz": 1306, "highest_NQR_line_MHz": 274}, "Te1": {"Vzz_1e21_V_per_m2": -13.2, "asymmetry": 0.18}, "Te2": {"Vzz_1e21_V_per_m2": -13.3, "asymmetry": 0.05}, "Te3": {"Vzz_1e21_V_per_m2": -13.4, "asymmetry": 0.03}}}, "structure": {"cell": {"a": 13.686, "b": 3.774, "c": 10.951, "beta": 118.64}, "sites": [["Cr", "4i", 0.3371, 0, 0.6736], ["Ta", "2a", 0, 0, 0], ["Te", "4i", 0.0011, 0, 0.2536], ["Te", "4i", 0.3245, 0, 0.4193], ["Te", "4i", 0.3296, 0, 0.9169]], "relaxed_in": "r²SCAN+rVV10", "starting_structure": "a calculated one from the Alexandria database"}, "ground_state": {"method": "r²SCAN+rVV10", "program": "dft", "energy_above_hull_meV_per_atom": 21, "magnetic_order": "ferromagnetic", "kind_of_order_is_decided_in_this_method": false}, "notes_on_the_results": {"notes": ["By Löwdin's projections, Cr's d orbitals hold 4.94 electrons, and dxy + dx²−y² − (dxz + dyz)/2 − dz² is +0.01, with z along the axis of Vzz. These counts move charge from anions to cations, so they compare only between sites with like neighbours, and to about 0.03 electron. A positive imbalance makes Vzz more positive, but uneven p orbitals, which aren't counted, often outweigh it.", "At Ta, Te1, Te2 and Te3, a coarser mesh of k-points may change the gradient by up to a quarter, or by 0.04 × 10²¹ V/m² where it is small.", "Where the asymmetry is near 1, Vzz's sign and axis say little.", "The remaining notes are on the crystal's structure and ground state.", "The magnetic order is undecided, since the lowest states are too close to rank with confidence."]}, "run_times": {"this_property": ["r²SCAN+rVV10 single point with electric field gradients, 2 runs (9 atoms, spin-polarised): 75 s (735 k-points) and 3.3 min (1,728 k-points) on 16 vCPUs (AMD EPYC).", "r²SCAN+rVV10 single point (9 atoms, 450 k-points, spin-polarised): 75 s on 16 vCPUs (AMD EPYC).", "Together these used 93 vCPU-minutes."]}}